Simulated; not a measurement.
{"formula": "Zn2Ga3Al7", "space_group": "P2/m", "property": "relaxed structure and formation energy", "method": {"name": "r²SCAN", "program": "dft", "known_error": "On alloys and other crystals with few anions or none in our tests, it missed measured formation enthalpies by 0.05 eV per atom and volumes by 1.5% on average. Its competing phases and elements may have used any of our builds. Put on one zero, their energies agreed within 0.13 meV per atom in nine of ten, but about one magnetic run in fifty ended in another state."}, "notes": ["DFT took every step of the relaxation. No distortion of lower symmetry was looked for, except any that an order of spins or orbitals brings, so the crystal may be unstable against one.", "The hull is built from a list of measured and predicted phases of these elements, in the same method. Most of those were relaxed by a learned potential and then loosely by DFT, which in a few left the potential's cell as it was.", "The states at the Fermi level are averaged over about 0.1 eV.", "A label such as Ga1 counts that element's sites, in the structure's order.", "The formation energy is relative to hcp Zn, α-Ga and fcc Al.", "Our list of phases has no other structure of this formula, so none was compared."], "caution": "Some of these results are doubtful; see the notes after them.", "structure": {"cell": {"a": 4.998, "b": 2.872, "c": 13.883, "beta": 89.1}, "sites": [["Zn", "2m", 0.3441, 0, 0.6706], ["Ga", "1a", 0, 0, 0], ["Ga", "2n", 0.1412, 0.5, 0.32], ["Al", "1e", 0.5, 0.5, 0], ["Al", "2m", 0.2532, 0, 0.4749], ["Al", "2m", 0.331, 0, 0.1626], ["Al", "2n", 0.1811, 0.5, 0.8345]], "relaxed_in": "r²SCAN", "before_relaxation": {"source": "a calculated one from the Alexandria database", "space_group": "P2/m", "cell": {"a": 5.083, "b": 2.827, "c": 14.527, "beta": 97.67}, "sites": [["Zn", "2m", 0.1971, 0, 0.6677], ["Ga", "1a", 0, 0, 0], ["Ga", "2n", 0.314, 0.5, 0.3263], ["Al", "1e", 0.5, 0.5, 0], ["Al", "2m", 0.2401, 0, 0.4808], ["Al", "2m", 0.3995, 0, 0.1638], ["Al", "2n", 0.1064, 0.5, 0.8295]]}}, "values": {"formation_energy_eV_per_atom": 0.114, "energy_above_hull_meV_per_atom": 114, "cohesive_energy_eV_per_atom": 2.94, "band_gap_eV": 0.0, "states_at_fermi_level_per_eV_per_atom": 0.33, "unenhanced_sommerfeld_coefficient_mJ_per_K2_per_mol_of_atoms": 0.79, "density_g_per_cm3": 4.41, "volume_Å3_per_atom": 16.61, "magnetic_order": "none", "dimensions_of_bonding": 3, "is_polar": false, "nearest_neighbours_Å": {"Al–Al": 2.57, "Ga–Al": 2.65, "Zn–Al": 2.76}, "neighbours": {"Zn": "5 Al at 2.76 to 2.85 Å, 4 Ga (2 at 2.82 and 2 at 2.95 Å) and 2 Zn at 2.87 Å", "Ga1": "10 Al (2 at 2.82, 4 at 2.85 and 4 at 2.88 Å) and 2 Ga at 2.87 Å [cuboctahedron]", "Ga2": "5 Al (2 at 2.65, 1 at 2.70 and 2 at 2.77 Å), 4 Zn (2 at 2.82 and 2 at 2.95 Å) and 2 Ga at 2.87 Å", "Al1": "8 Al (4 at 2.80, 2 at 2.82 and 2 at 2.87 Å) and 4 Ga at 2.88 Å [cuboctahedron]", "Al2": "4 Al (1 at 2.57, 1 at 2.61 and 2 at 2.87 Å), 2 Ga at 2.65 Å and 2 Zn at 2.76 and 2.83 Å", "Al3": "3 Ga (2 at 2.77 and 1 at 2.82 Å), 8 Al at 2.80 to 2.93 Å and 1 Zn at 2.85 Å [cuboctahedron]", "Al4": "3 Ga (1 at 2.70 and 2 at 2.85 Å), 2 Zn at 2.80 Å and 7 Al at 2.82 to 2.93 Å [cuboctahedron]"}, "lowest_mixture_of_other_formulas": [{"formula": "Al", "share_of_atoms": 0.583}, {"formula": "Ga", "share_of_atoms": 0.25}, {"formula": "Zn", "share_of_atoms": 0.167}], "energy_above_that_mixture_meV_per_atom": 114}, "notes_on_the_results": {"notes": ["The crystal's relaxation moved far from the starting structure.", "No moments survive from a start with parallel spins."]}, "run_times": {"relaxation_and_ground_state": ["The learned potential PET-MAD, first guess at the structure, which DFT may not use (12 atoms): 14 s on 4 vCPUs (AMD EPYC).", "r²SCAN single point, 4 runs (12 atoms): from 9 s (160 k-points, light settings) to 16 s (48 k-points, spin-polarised) on 4 vCPUs (AMD EPYC), summing to 46 s.", "r²SCAN single point, 4 runs (12 atoms): from 7 s (432 k-points) to 12 s (160 k-points, spin-polarised, light settings) on 16 vCPUs (AMD EPYC), summing to 37 s.", "r²SCAN relaxation, 6 runs (12 atoms): from 5 s (80 k-points, 2 steps) to 26 s (432 k-points, 8 steps) on 16 vCPUs (AMD EPYC), summing to 91 s.", "r²SCAN single point with band energies (12 atoms, 224 k-points, bands at 315 k-points): 8 s on 16 vCPUs (AMD EPYC).", "Together these used 40 vCPU-minutes."]}}